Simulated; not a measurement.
{"material": "amorphous SiO₂/largely crystalline HfO₂ with an oxide layer of 50% Hg and 50% Yb", "family": "dipole layers between amorphous silica and largely crystalline hafnia", "design": {"dopant": "Yb", "codopant": "Hg", "share": 50}, "added_cations_1e14_per_cm2": {"Hg": 3.63, "Yb": 3.63}, "method": "Learned potentials made this structure. NEP89 quenched the two films, and PET-MAD relaxed them, and then, with every mass set to 25 u, melted the middle of the stack at 5000 K, held it at 3200 K for 4.5 ps, cooled it to 1400 K in 9 ps and then to 100 K, and relaxed it. r²SCAN in VASP at 420 eV (PAW, Γ point, dipole correction) then relaxed it for up to 12 steps, towards 0.12 eV/Å. Atoms tagged 0 stayed where the potentials put them, and those tagged 2 moved as one body. A threshold shift is the vacuum step of a blank, which is the same stack with a layer of HfO₂, less this stack's. The learned potential is poor for open 4f shells, so it melted Lu in place of Yb, and only the DFT relaxation tells the two apart. There Yb is trivalent, with its 4f electrons held in the core, so their levels are left out of the gap. Our DFT code has no PAW file of Eu, Gd or Yb with 4f in the core, so VASP calculated these cells. The undoped ones are our DFT code's.", "check_against_measurements": "This method missed its check: for six elements, differences between mean shifts were 0.32 V off, where 0.25 was allowed and predicting no change gives 0.44. That supports a large change's direction, and not its size. The other quantities are unchecked. No measured shift was compared for Hg. No measured shift was compared for Yb.", "limits": "There is no silicon channel, gate metal or fixed charge, and the layer was put at the interface by hand. The potentials have no explicit long-range electrostatics. PET-MAD's energies favour large dipoles more than r²SCAN's do, so it probably exaggerates differences between layers. The slab's free faces can set its gap. The melt's height is fixed by an assumed volume for each oxide, which the added thickness mostly repeats.", "note": "This is one small glass. Its step scatters from glass to glass by 0.6 to 1.2 V, depending on the layer, so only the mean of many is a prediction. A state's shares are of its weight inside VASP's PAW spheres, and another division would give other shares.", "zero_of_the_shifts": "The blank only adds HfO₂ to HfO₂, which should shift nothing, yet its vacuum step lies 0.26 ± 0.05 V from that of the stack with no layer, for an unknown cause. So the zero of these shifts is unsure by about that much, and those from the blank were mostly more negative than the measured ones.", "r2SCAN": {"vacuum_step_hafnia_less_silica_eV": -1.064, "slab_gap_eV": 2.935, "highest_filled_state_shares": {"Si": 0.0, "O": 0.91, "Hf": 0.08, "Yb": 0.0, "Hg": 0.01}, "lowest_empty_state_shares": {"Si": 0.03, "O": 0.46, "Hf": 0.05, "Yb": 0.05, "Hg": 0.41}, "threshold_shift_V": -1.028, "largest_force_left_eV_per_angstrom": 3.465, "dopants": {"Hg": {"effective_coordination_number": 2.14, "oxygen_bond_angstrom": 2.044, "share_of_its_oxygens_on_Si": 0.38, "share_of_its_oxygens_on_Hf": 0.38}, "Yb": {"effective_coordination_number": 4.91, "oxygen_bond_angstrom": 2.198, "share_of_its_oxygens_on_Si": 0.39, "share_of_its_oxygens_on_Hf": 0.67}}, "Si_O_Si_bridges": 42, "oxygens_on_one_Si": 12, "O_O_bonds": 0}, "structure_from_the_learned_potentials": {"cell_angstrom": [10.5, 10.5, 29.0], "elements": "Si O Si Si Si O O O O Si O O Si O O O O O Si O O Si O O Si Si O Si O Si O O O O Si O O Si O Si O O O Si Si O Si Si Si O Si O O O Si O O O O O O O O Si O O O O O Si O O O Hf Hf Hf Hf Hf Hf O Hf O Hf O O O O O Hf Hf O O O O Hf O O O Hf O O O O O Hf O O O O Hf Hf Hf Hf O O O O O O O O Hf O Hf O O O Hf O O O O Hf O O O O Hf O Hf O O Hf O Yb O O O O O Yb Yb Hg O Hg O Hg O Hg Yb O O", "tags": "111101100011101111100011001001100010010001111001001111000110010000110111121221211111212122211222211112121211212212112211112112211122112222221222111111111111111111", "positions_angstrom": [[9.41, 8.712, 12.033], [8.77, 10.102, 11.521], [5.852, 8.977, 11.18], [2.615, 7.837, 9.37], [8.864, 7.868, 6.335], [10.081, 1.956, 11.76], [0.698, 4.295, 11.824], [5.533, 2.681, 6.672], [7.373, 4.471, 6.032], [2.384, 2.802, 8.888], [2.816, 8.008, 13.353], [9.195, 3.93, 10.243], [5.012, 6.072, 11.572], [10.433, 10.126, 8.563], [3.145, 9.385, 9.33], [8.662, 1.334, 9.682], [9.281, 7.79, 10.624], [3.265, 1.608, 9.652], [8.102, 7.569, 9.488], [9.747, 3.645, 5.384], [7.304, 3.575, 8.477], [9.928, 2.061, 5.764], [7.001, 3.907, 14.127], [0.446, 9.03, 12.461], [4.35, 5.27, 8.792], [6.373, 3.944, 7.183], [2.041, 7.346, 10.804], [0.784, 9.171, 7.551], [3.167, 4.187, 8.673], [0.014, 5.052, 13.085], [0.011, 3.996, 14.315], [6.188, 0.344, 5.654], [8.029, 0.079, 7.499], [1.421, 7.861, 8.237], [0.008, 3.25, 10.85], [2.064, 2.247, 7.425], [4.922, 0.519, 8.006], [7.431, 5.415, 13.616], [10.311, 8.581, 6.414], [8.949, 4.845, 6.165], [3.718, 6.763, 8.872], [1.01, 6.321, 13.132], [6.244, 9.267, 12.699], [8.452, 4.595, 9.008], [4.1, 0.213, 9.385], [1.906, 10.106, 6.868], [2.13, 1.106, 6.291], [8.656, 1.156, 11.297], [5.07, 1.144, 6.506], [5.334, 5.141, 7.524], [3.674, 5.004, 16.836], [2.451, 4.844, 15.858], [5.12, 10.325, 10.58], [7.794, 5.972, 9.525], [7.746, 10.481, 5.893], [3.649, 1.097, 5.708], [9.071, 6.394, 5.66], [5.125, 5.132, 10.232], [1.918, 2.241, 15.773], [9.815, 1.931, 7.393], [0.899, 1.515, 5.293], [5.075, 5.548, 16.282], [9.45, 4.824, 7.722], [9.256, 0.728, 8.332], [8.181, 7.773, 7.82], [7.981, 8.925, 5.454], [3.558, 5.737, 12.248], [7.603, 1.816, 12.261], [8.751, 1.072, 5.176], [2.366, 6.868, 12.336], [6.916, 8.528, 10.012], [1.02, 2.909, 9.68], [5.136, 6.344, 20.066], [7.017, 9.181, 23.395], [1.913, 7.726, 18.03], [8.767, 6.597, 22.296], [5.264, 1.345, 22.293], [3.544, 4.98, 19.753], [5.265, 6.594, 22.297], [5.363, 3.815, 19.939], [7.298, 4.824, 19.689], [8.372, 0.771, 15.295], [6.916, 4.462, 16.303], [1.865, 9.236, 19.449], [1.764, 10.476, 23.764], [1.569, 4.005, 19.84], [0.02, 5.188, 21.817], [0.396, 5.314, 17.662], [0.016, 9.184, 23.396], [1.765, 6.595, 22.3], [0.012, 10.438, 21.811], [1.484, 1.135, 20.178], [9.774, 0.011, 17.915], [3.514, 10.433, 21.809], [0.016, 3.932, 23.397], [7.017, 2.458, 22.005], [1.763, 2.782, 23.821], [7.283, 3.307, 18.203], [7.094, 10.268, 19.757], [10.468, 2.494, 17.72], [4.871, 7.657, 11.197], [8.767, 8.033, 23.823], [6.931, 0.812, 18.048], [5.265, 10.474, 23.766], [8.632, 1.54, 17.19], [0.017, 7.714, 22.005], [3.781, 3.798, 17.975], [8.66, 6.344, 20.223], [8.764, 10.474, 23.77], [0.019, 5.677, 19.577], [8.767, 1.346, 22.295], [3.516, 9.181, 23.394], [10.375, 9.86, 19.677], [1.765, 8.035, 23.824], [5.305, 1.08, 20.166], [6.995, 8.471, 16.648], [7.018, 10.431, 21.81], [3.515, 7.708, 22.008], [1.175, 8.25, 16.342], [8.986, 1.201, 20.168], [3.932, 1.004, 17.954], [5.445, 2.396, 18.482], [0.015, 2.466, 22.003], [3.742, 10.114, 19.375], [6.308, 5.898, 12.53], [7.016, 7.708, 22.006], [8.762, 5.224, 23.767], [0.746, 3.763, 16.237], [10.431, 7.755, 18.77], [1.889, 6.498, 20.123], [5.266, 2.782, 23.82], [3.512, 5.181, 21.814], [0.188, 2.588, 19.671], [9.222, 4.002, 19.802], [7.013, 5.182, 21.812], [3.515, 2.459, 22.006], [5.264, 5.223, 23.77], [3.514, 3.93, 23.397], [8.767, 2.782, 23.823], [1.763, 1.347, 22.292], [7.521, 6.092, 15.073], [5.266, 8.033, 23.82], [7.016, 3.93, 23.395], [1.765, 5.225, 23.776], [5.472, 7.416, 18.008], [8.915, 5.331, 12.859], [5.536, 9.059, 19.514], [7.078, 5.828, 17.965], [5.257, 0.044, 15.098], [8.715, 3.317, 16.067], [7.249, 9.452, 14.659], [8.584, 2.532, 14.019], [4.107, 9.317, 14.06], [3.697, 8.74, 17.835], [2.038, 0.843, 13.159], [5.532, 2.825, 16.373], [8.763, 7.947, 17.52], [3.357, 6.186, 17.987], [0.668, 8.651, 14.469], [3.894, 1.534, 15.909], [8.658, 8.3, 13.409], [8.579, 9.056, 20.008]]}, "structure_after_r2SCAN": {"cell_angstrom": [10.5, 10.5, 29.0], "elements": "Si O Si Si Si O O O O Si O O Si O O O O O Si O O Si O O Si Si O Si O Si O O O O Si O O Si O Si O O O Si Si O Si Si Si O Si O O O Si O O O O O O O O Si O O O O O Si O O O Hf Hf Hf Hf Hf Hf O Hf O Hf O O O O O Hf Hf O O O O Hf O O O Hf O O O O O Hf O O O O Hf Hf Hf Hf O O O O O O O O Hf O Hf O O O Hf O O O O Hf O O O O Hf O Hf O O Hf O Yb O O O O O Yb Yb Hg O Hg O Hg O Hg Yb O O", "tags": "111101100011101111100011001001100010010001111001001111000110010000110111121221211111212122211222211112121211212212112211112112211122112222221222111111111111111111", "positions_angstrom": [[9.542, 9.014, 11.863], [8.531, 10.255, 11.614], [5.868, 8.974, 11.146], [2.64, 7.871, 9.334], [8.864, 7.868, 6.335], [9.943, 2.037, 11.779], [0.74, 4.366, 11.639], [5.533, 2.681, 6.672], [7.373, 4.471, 6.032], [2.384, 2.802, 8.888], [2.604, 8.2, 13.32], [9.183, 3.889, 10.198], [5.006, 6.132, 11.547], [10.433, 10.126, 8.563], [3.173, 9.412, 9.31], [8.63, 1.356, 9.643], [9.368, 8.036, 10.539], [3.292, 1.634, 9.664], [8.148, 7.619, 9.466], [9.747, 3.645, 5.384], [7.304, 3.575, 8.477], [9.928, 2.061, 5.764], [7.118, 3.994, 13.951], [0.533, 9.579, 12.211], [4.35, 5.27, 8.792], [6.373, 3.944, 7.183], [2.045, 7.421, 10.779], [0.784, 9.171, 7.551], [3.167, 4.187, 8.673], [0.011, 5.137, 12.854], [0.001, 4.084, 14.073], [6.188, 0.344, 5.654], [8.029, 0.079, 7.499], [1.421, 7.861, 8.237], [0.001, 3.239, 10.791], [2.064, 2.247, 7.425], [4.922, 0.519, 8.006], [7.514, 5.508, 13.45], [10.311, 8.581, 6.414], [8.949, 4.845, 6.165], [3.718, 6.763, 8.872], [0.982, 6.413, 12.985], [6.334, 9.111, 12.666], [8.448, 4.614, 8.997], [4.125, 0.243, 9.395], [1.906, 10.106, 6.868], [2.13, 1.106, 6.291], [8.481, 1.297, 11.226], [5.07, 1.144, 6.506], [5.334, 5.141, 7.524], [3.809, 4.814, 16.499], [2.646, 4.219, 15.571], [5.149, 10.345, 10.599], [7.907, 6.015, 9.597], [7.746, 10.481, 5.893], [3.649, 1.097, 5.708], [9.071, 6.394, 5.66], [5.104, 5.146, 10.248], [1.773, 1.811, 14.91], [9.815, 1.931, 7.393], [0.899, 1.515, 5.293], [5.171, 5.397, 15.885], [9.45, 4.824, 7.722], [9.256, 0.728, 8.332], [8.181, 7.773, 7.82], [7.981, 8.925, 5.454], [3.582, 5.868, 12.328], [7.417, 2.031, 12.105], [8.751, 1.072, 5.176], [2.385, 6.989, 12.304], [6.925, 8.522, 9.987], [1.003, 2.782, 9.669], [5.236, 6.313, 19.66], [7.188, 9.14, 22.983], [2.106, 7.671, 17.785], [8.938, 6.556, 21.884], [5.436, 1.305, 21.881], [3.727, 4.909, 19.395], [5.436, 6.554, 21.885], [5.542, 3.768, 19.6], [7.478, 4.747, 19.343], [8.496, 0.774, 15.024], [7.027, 4.436, 16.067], [1.982, 9.214, 19.129], [1.935, 10.435, 23.352], [1.738, 3.992, 19.402], [0.191, 5.148, 21.404], [0.426, 5.195, 17.217], [0.188, 9.143, 22.983], [1.936, 6.555, 21.888], [0.184, 10.397, 21.399], [1.724, 1.125, 19.777], [9.916, -0.104, 17.489], [3.685, 10.392, 21.397], [0.188, 3.891, 22.985], [7.188, 2.418, 21.593], [1.935, 2.741, 23.409], [7.437, 3.252, 17.868], [7.2, 10.168, 19.393], [10.745, 2.345, 17.36], [4.824, 7.705, 11.138], [8.938, 7.992, 23.41], [7.088, 0.756, 17.709], [5.436, 10.433, 23.354], [8.797, 1.473, 16.948], [0.188, 7.673, 21.593], [3.98, 3.674, 17.683], [8.824, 6.275, 19.817], [8.935, 10.434, 23.358], [0.161, 5.618, 19.211], [8.938, 1.305, 21.883], [3.688, 9.141, 22.982], [10.492, 9.799, 19.298], [1.937, 7.995, 23.412], [5.447, 1.022, 19.776], [7.021, 8.486, 16.409], [7.189, 10.391, 21.398], [3.686, 7.667, 21.596], [1.453, 7.984, 16.038], [9.206, 1.14, 19.707], [4.039, 0.982, 17.579], [5.61, 2.33, 18.173], [0.187, 2.425, 21.59], [3.838, 10.118, 19.045], [6.332, 6.013, 12.46], [7.188, 7.668, 21.594], [8.934, 5.183, 23.355], [0.668, 3.719, 15.976], [10.588, 7.652, 18.387], [2.041, 6.461, 19.699], [5.437, 2.741, 23.408], [3.683, 5.14, 21.402], [0.396, 2.54, 19.338], [9.403, 3.932, 19.376], [7.185, 5.142, 21.4], [3.686, 2.418, 21.594], [5.435, 5.182, 23.357], [3.686, 3.889, 22.985], [8.939, 2.742, 23.411], [1.934, 1.307, 21.88], [7.736, 6.138, 14.913], [5.437, 7.992, 23.408], [7.187, 3.889, 22.983], [1.937, 5.184, 23.364], [5.557, 7.39, 17.73], [8.941, 5.475, 12.6], [5.629, 9.017, 19.188], [7.156, 5.778, 17.656], [5.296, 0.138, 14.861], [8.928, 3.269, 15.835], [7.267, 9.542, 14.544], [8.642, 2.578, 13.788], [4.071, 9.267, 14.096], [3.824, 8.694, 17.535], [1.089, 0.474, 13.606], [5.714, 2.765, 16.045], [8.856, 7.842, 17.19], [3.427, 6.043, 17.555], [0.097, 8.17, 14.508], [3.984, 1.659, 15.595], [9.016, 8.43, 13.34], [8.71, 8.99, 19.605]]}, "run_times": ["melt and quench of 2 cells with the learned potential PET-MAD, 64 runs (162 atoms): 2,066 to 5,110 s each on 4 vCPUs (AMD EPYC, Intel Xeon).", "r²SCAN relaxation in VASP, 114 runs (162 atoms): 1,235 to 19,064 s each on 16 vCPUs (AMD EPYC, Intel Xeon).", "HSE06 single point in VASP, 3 runs (162 atoms): 1,603 to 1,974 s each on 16 vCPUs (AMD EPYC)."]}